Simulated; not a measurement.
{"formula": "Fe2CoZn", "space_group": "P4/mmm", "property": "Bader charges", "method": {"name": "r²SCAN, with Bader's analysis of the density", "program": "our DFT code", "known_error": "In our tests on over 100 crystals, our DFT code's and VASP's mean charges of an element differed by 0.01 e in the median, and by about 0.3 e at most, in perchlorates, where our DFT code's match a calculation with all the electrons."}, "notes": ["A Bader charge is not an oxidation state: in a salt it's usually smaller, and in an alloy it also counts how the atoms share the space.", "Our own script averages the atoms' charges, and gives any maximum of the density on a bond between two like atoms of a non-metal or metalloid to those atoms.", "Electrons between the atoms, as in an electride, count as an atom's unless the density has a maximum there.", "The remaining notes are on the crystal's structure and ground state.", "r²SCAN puts the magnetic metals Cr, Fe and Co too low in energy beside many of their compounds, so one that has been made can seem unstable, most of all where that element is among its competing phases.", "r²SCAN can give a metal moments that are too large, or that the real one lacks, and can choose the wrong order."], "values": {"mean_charges_e": {"Fe": 0.14, "Co": -0.19, "Zn": -0.09}, "mean_basin_volumes_Å3": {"Fe": 11.6, "Co": 12.2, "Zn": 11.9}}, "structure": {"cell": {"a": 3.656, "c": 3.544}, "sites": [["Fe", "2e", 0, 0.5, 0.5], ["Co", "1a", 0, 0, 0], ["Zn", "1c", 0.5, 0.5, 0]], "relaxed_in": "r²SCAN", "starting_structure": "a calculated one from the Alexandria database"}, "ground_state": {"method": "r²SCAN", "program": "our DFT code", "energy_above_hull_meV_per_atom": 88, "magnetic_order": "ferromagnetic"}, "run_times": {"this_property": ["Our DFT code, r²SCAN single point with Bader charges (4 atoms, 4,212 k-points, spin-polarised): 2.1 min on 4 vCPUs (Intel Xeon)."]}}